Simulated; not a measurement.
{"formula": "Y2Mg2Zn15", "space_group": "R-3m", "property": "Bader charges", "method": {"name": "r²SCAN, with Bader's analysis of the density", "program": "our DFT code", "known_error": "In our tests on over 100 crystals, our DFT code's and VASP's mean charges of an element differed by 0.01 e in the median, and by about 0.3 e at most, in perchlorates, where our DFT code's match a calculation with all the electrons."}, "notes": ["Sites are numbered by element in the order of the structure's list, and are given only where an element's atoms differ by 0.05 e or more.", "A Bader charge is not an oxidation state: in a salt it's usually smaller, and in an alloy it also counts how the atoms share the space.", "Our own script averages the atoms' charges, and gives any maximum of the density on a bond between two like atoms of a non-metal or metalloid to those atoms.", "Electrons between the atoms, as in an electride, count as an atom's unless the density has a maximum there."], "structure": {"cell": {"a": 8.967, "c": 13.132}, "sites": [["Y", "6c", 0, 0, 0.3424], ["Mg", "6c", 0, 0, 0.1039], ["Zn", "9d", 0.5, 0, 0.5], ["Zn", "18f", 0.2963, 0, 0], ["Zn", "18h", 0.1615, 0.8385, 0.4849]], "relaxed_in": "r²SCAN", "starting_structure": "a calculated one from the Alexandria database"}, "values": {"mean_charges_e": {"Y": 1.59, "Mg": 1.5, "Zn": -0.41}, "charges_of_unlike_sites_e": {"Zn1": -0.54, "Zn2": -0.37, "Zn3": -0.38}, "mean_basin_volumes_Å3": {"Y": 16.9, "Mg": 6.2, "Zn": 17.2}, "electrons_outside_the_atoms_per_formula_unit": 0.06}, "ground_state": {"method": "r²SCAN", "program": "our DFT code", "energy_above_hull_meV_per_atom": 12, "magnetic_order": "none"}, "notes_on_the_results": {"notes": ["The density has maxima away from the nuclei, whose 0.06 electrons per formula unit belong to no atom."]}, "run_times": {"this_property": ["Our DFT code, r²SCAN single point with Bader charges (19 atoms, 400 k-points): 21 s on 16 vCPUs (AMD EPYC)."]}}